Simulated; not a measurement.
{"formula": "Zn4B2O7", "space_group": "C2", "property": "effective masses", "method": {"name": "r²SCAN without spin–orbit coupling or phonons, as the bare bands' conductivity masses, averaged over each edge's carriers at 300 K", "program": "The DFT code and BoltzTraP2 26.3.1", "known_error": "We have no test on bands as narrow as its holes', whose masses depend strongly on the functional, and whose real carriers often hop as small polarons, while in our tests the electrons' masses of 12 semiconductors were 8% off HSE06's."}, "notes": ["A carrier's mass is the harmonic mean over directions.", "The distance to the next band is the least at one k-point, among the states within 0.1 eV of the edge.", "A density-of-states mass gives the effective density of states at 300 K, and can lie under the conductivity mass where a band isn't parabolic.", "The remaining notes are on the crystal's structure and ground state.", "The gap of an oxide of Zn, Cd, In or tetravalent Sn in r²SCAN is often half the real one."], "values": {"electron_mass_mₑ": 0.49, "electron_masses_by_direction_mₑ": {"along b": 0.45, "at 4° from the normal to the bc plane": 0.5, "at 4° from c": 0.51}, "electron_density_of_states_mass_mₑ": 0.48, "effective_density_of_conduction_states_at_300_K_per_cm3": 8.3e+18, "conduction_bottom_at": "Γ", "distance_to_the_next_conduction_band_eV": 1.72, "hole_mass_mₑ": 8.1, "hole_masses_by_direction_mₑ": {"at 21° from the normal to the ab plane": 4.9, "along b": 10, "at 4° from [10−1]": 14}, "hole_density_of_states_mass_mₑ": 6.0, "effective_density_of_valence_states_at_300_K_per_cm3": 3.7e+20, "valence_top_at": "Γ", "distance_to_the_next_valence_band_eV": 0.06}, "structure": {"cell": {"a": 14.137, "b": 8.194, "c": 9.791, "beta": 116.81}, "sites": [["Zn", "4c", 0.0831, 0, 0.339], ["Zn", "4c", 0.0826, 0.5404, 0.8575], ["Zn", "4c", 0.1043, 0.3144, 0.1672], ["Zn", "4c", 0.1268, 0.7191, 0.1604], ["Zn", "4c", 0.1328, 0.1922, 0.7035], ["Zn", "4c", 0.1443, 0.8378, 0.6699], ["B", "2a", 0, 0.0132, 0], ["B", "2b", 0, 0.6026, 0.5], ["B", "4c", 0.2381, 0.2656, 0.5046], ["B", "4c", 0.2382, 0.2805, 0.0033], ["O", "2a", 0, 0.1814, 0], ["O", "4c", 0.0544, 0.0069, 0.6705], ["O", "4c", 0.0583, 0.5293, 0.1793], ["O", "4c", 0.06, 0.9305, 0.1338], ["O", "4c", 0.07, 0.6076, 0.6373], ["O", "4c", 0.1552, 0.2115, 0.3722], ["O", "4c", 0.1575, 0.3386, 0.8689], ["O", "4c", 0.1756, 0.8433, 0.497], ["O", "4c", 0.1808, 0.6936, 0.0039], ["O", "4c", 0.2342, 0.3073, 0.1382], ["O", "4c", 0.2388, 0.2456, 0.6445]], "relaxed_in": "r²SCAN", "starting_structure": "a calculated one from the Alexandria database"}, "ground_state": {"method": "r²SCAN", "program": "dft", "energy_above_hull_meV_per_atom": 120, "magnetic_order": "none"}, "run_times": {"this_property": ["r²SCAN single point with band energies, 5 runs (39 atoms, 24 k-points): from 13 s (bands at 33 k-points) to 7.6 min (bands at 320 k-points) on 16 vCPUs, summing to 16 min.", "BoltzTraP2, band interpolation and Boltzmann transport (39 atoms, 4 bands, 327 irreducible k-points): 3 s on 4 vCPUs (AMD EPYC).", "Together these used 4.3 vCPU-hours."]}}